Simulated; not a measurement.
{"formula": "Sb2AsS2", "space_group": "C2/m", "property": "self-trapping of a carrier as a small polaron", "of": {"carrier": "electron"}, "method": {"name": "r²SCAN+rVV10 supercell at one k-point, searched from several distortions in PBEsol, with the carrier's self-interaction avoided by taking its energy from an orbital of the distorted, neutral cell and its forces from a run with a twentieth of it", "program": "VASP 6.6.1, with our DFT code for the permittivities", "known_error": "In 34 cases in oxides and halides, of which only three were free holes, it agreed with measurement on whether a carrier traps itself."}, "notes": ["A starting distortion around a single atom was calculated for Sb, and for no other element.", "Only a few of the crystal's bonds and sites were distorted, so a trap elsewhere isn't ruled out.", "The values leave out spin–orbit coupling."], "caution": "The crystal's structure or ground state is in some doubt; see the notes after the results.", "values": {"trapping_energy_eV": 0.0}, "structure": {"cell": {"a": 10.886, "b": 3.95, "c": 12.747, "beta": 116.44}, "sites": [["Sb", "4i", 0.0499, 0, 0.3301], ["Sb", "4i", 0.1909, 0, 0.1011], ["As", "4i", 0.3949, 0, 0.5117], ["S", "4i", 0.2037, 0, 0.7369], ["S", "4i", 0.3996, 0, 0.0747]], "relaxed_in": "r²SCAN+rVV10", "starting_structure": "a measured one from the Crystallography Open Database"}, "ground_state": {"method": "r²SCAN+rVV10", "program": "our DFT code", "energy_above_hull_meV_per_atom": 0, "magnetic_order": "none"}, "notes_on_the_results": {"notes": ["The supercell has 50 atoms, and its images lie 10.9 Å apart. In that cell, at one mean-value k-point, away from Γ, VASP relaxed five starting distortions with PBEsol, in which none bound the electron, and then the likeliest of them with r²SCAN+rVV10. In r²SCAN+rVV10, at that k-point, the undistorted cell's lowest empty orbital is 56% on Sb, 22% on S and 22% on As, counting only what lies within spheres about the atoms, which would miss much of it if it is s-like.", "No self-trapped electron was found. From the likeliest starting structure it spread too far to count as localised in both functionals, even when the forces that it exerts on the atoms were artificially increased. So the trapping energy is given as 0. A large polaron, wider than the cell, isn't ruled out.", "The remaining notes are on the crystal's structure and ground state.", "In r²SCAN+rVV10, a gap as narrow as this crystal's is often half the real one, or less."]}, "run_times": {"this_property": ["Our DFT code, r²SCAN single point, 2 runs (10 atoms): 4 s (36 k-points) and 11 s (180 k-points) on 4 vCPUs (AMD EPYC).", "Our DFT code, r²SCAN single point with band energies (10 atoms, 120 k-points, bands at 169 k-points): 8 s on 16 vCPUs (AMD EPYC).", "Our DFT code, r²SCAN single point with band energies, 3 runs (10 atoms, 120 k-points): from 10 s (bands at 10 k-points) to 12 s (bands at 20 k-points) on 4 vCPUs (AMD EPYC), summing to 32 s.", "Our DFT code, r²SCAN DFPT Γ-point phonons, permittivity and Born charges with their ground state (10 atoms, 180 k-points, 288-point k-mesh for the field's response in a reduced basis): 28 min on 16 vCPUs (AMD EPYC).", "Our DFT code, r²SCAN DFPT Γ-point phonons with their ground state (10 atoms, 735 k-points): 35 min on 16 vCPUs (AMD EPYC)."]}}